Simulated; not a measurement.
{"formula": "CrRu5Al4", "space_group": "P4/mmm", "property": "Bader charges", "method": {"name": "r²SCAN, with Bader's analysis of the density", "program": "our DFT code", "known_error": "In our tests on over 100 crystals, our DFT code's and VASP's mean charges of an element differed by 0.01 e in the median, and by about 0.3 e at most, in perchlorates, where our DFT code's match a calculation with all the electrons."}, "notes": ["Sites are numbered by element in the order of the structure's list, and are given only where an element's atoms differ by 0.05 e or more.", "A Bader charge is not an oxidation state: in a salt it's usually smaller, and in an alloy it also counts how the atoms share the space.", "Our own script averages the atoms' charges, and gives any maximum of the density on a bond between two like atoms of a non-metal or metalloid to those atoms.", "Electrons between the atoms, as in an electride, count as an atom's unless the density has a maximum there.", "The remaining notes are on the crystal's structure and ground state.", "r²SCAN puts the magnetic metals Cr, Fe and Co too low in energy beside many of their compounds, so one that has been made can seem unstable, most of all where that element is among its competing phases.", "r²SCAN can give a metal moments that are too large, or that the real one lacks, and can choose the wrong order."], "structure": {"cell": {"a": 2.97, "c": 14.965}, "sites": [["Cr", "1a", 0, 0, 0], ["Ru", "1d", 0.5, 0.5, 0.5], ["Ru", "2h", 0.5, 0.5, 0.0985], ["Ru", "2h", 0.5, 0.5, 0.299], ["Al", "2g", 0, 0, 0.202], ["Al", "2g", 0, 0, 0.4005]], "relaxed_in": "r²SCAN", "starting_structure": "a calculated one from the Alexandria database"}, "values": {"mean_charges_e": {"Cr": 0.88, "Ru": -1.83, "Al": 2.06}, "charges_of_unlike_sites_e": {"Ru1": -2.13, "Ru2": -1.37, "Ru3": -2.13}, "mean_basin_volumes_Å3": {"Cr": 9.5, "Ru": 20.5, "Al": 4.9}}, "ground_state": {"method": "r²SCAN", "program": "our DFT code", "energy_above_hull_meV_per_atom": 9, "magnetic_order": "antiferromagnetic"}, "run_times": {"this_property": ["Our DFT code, r²SCAN single point with Bader charges (20 atoms, 338 k-points, spin-polarised): 75 s on 16 vCPUs (AMD EPYC)."]}}